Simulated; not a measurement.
{"formula": "Ca2Pd2Bi3", "space_group": "C2/m", "property": "electric field gradients and quadrupole couplings", "method": {"name": "r²SCAN+rVV10", "program": "our DFT code", "known_error": "In our tests on 74 crystals, 83 quadrupole couplings of various elements lay typically 10% from the measured ones, and within 25% four times in five, though small ones can be far off."}, "notes": ["The gradients are for atoms at rest. Vzz is the tensor's principal value of largest size. A coupling is the size of eQVzz/h, for the isotope's tabulated quadrupole moment Q (Stone, IAEA, INDC(NDS)-0833, 2021, and for Bi arXiv:2503.19488). A site's number counts its element's sites in the structure's order. The gradients are calculated with harder PAW data than usual, which can change the gradients at elements other than Bi by about a tenth.", "Spin–orbit coupling is left out, which can move the gradients at and beside Bi. In our tests it moved some heavy elements' by next to nothing, and Bi's in Bi₂Se₃ by over half.", "The gradient at Pd is what is left of large parts that cancel. In our repeats of gradients over 0.3 × 10²¹ V/m² that passed our other checks, our DFT code's and VASP's sizes differed by over a quarter at 3 of 36 sites of Pd and 12 of 55 of Pt."], "caution": "Some of these results are doubtful; see the notes after them.", "structure": {"cell": {"a": 11.062, "b": 4.356, "c": 7.87, "beta": 110.23}, "sites": [["Ca", "4i", 0.3495, 0, 0.1957], ["Pd", "4i", 0.349, 0, 0.7676], ["Bi", "2a", 0, 0, 0], ["Bi", "4i", 0.1249, 0, 0.453]], "relaxed_in": "r²SCAN+rVV10", "starting_structure": "a calculated one from the Alexandria database"}, "values": {"sites": {"Ca": {"Vzz_1e21_V_per_m2": 1.47, "asymmetry": 0.57, "isotope": "43Ca", "quadrupole_coupling_size_MHz": 1.45, "highest_NQR_line_MHz": 0.3}, "Pd": {"Vzz_1e21_V_per_m2": 2.03, "asymmetry": 0.95, "isotope": "105Pd", "quadrupole_coupling_size_MHz": 32.4, "highest_NQR_line_MHz": 8.63}, "Bi1": {"Vzz_1e21_V_per_m2": 55.7, "asymmetry": 0.77, "Vzz_axis": "at 49° to its shortest bond (to Pd)", "isotope": "209Bi", "quadrupole_coupling_size_MHz": 569, "highest_NQR_line_MHz": 90.1}, "Bi2": {"Vzz_1e21_V_per_m2": 30.1, "asymmetry": 0.04, "Vzz_axis": "at 48° to its shortest bond (to Pd)", "isotope": "209Bi", "quadrupole_coupling_size_MHz": 307, "highest_NQR_line_MHz": 51.2}}}, "ground_state": {"method": "r²SCAN+rVV10", "program": "our DFT code", "energy_above_hull_meV_per_atom": 131, "magnetic_order": "none"}, "notes_on_the_results": {"notes": ["By Löwdin's projections, Bi1's p orbital along the axis of Vzz holds 0.97 electrons, and the two across it 1.29 each on average; Bi2's p orbital along the axis of Vzz holds 1.00 electrons, and the two across it 1.20 each on average. These counts move charge from anions to cations, so they compare only between sites with like neighbours, and to about 0.03 electron. In our tests such counts followed large changes of a gradient, but not always those of about 10%.", "At Ca and Pd, a coarser mesh of k-points may change the gradient by up to a quarter, or by 0.04 × 10²¹ V/m² where it is small.", "Where the asymmetry is near 1, Vzz's sign and axis say little."]}, "run_times": {"this_property": ["Our DFT code, r²SCAN+rVV10 single point with electric field gradients, 2 runs (7 atoms, 800 eV cutoff): 46 s (1,152 k-points) and 1.9 min (2,304 k-points) on 16 vCPUs.", "Our DFT code, r²SCAN+rVV10 single point (7 atoms, 576 k-points): 16 s on 16 vCPUs (AMD EPYC).", "Together these used 47 vCPU-minutes."]}}